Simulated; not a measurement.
{"formula": "Li3CaCuN2", "space_group": "Imma", "property": "Bader charges", "method": {"name": "r²SCAN, with Bader's analysis of the density", "program": "our DFT code", "known_error": "In our tests on over 100 crystals, our DFT code's and VASP's mean charges of an element differed by 0.01 e in the median, and by about 0.3 e at most, in perchlorates, where our DFT code's match a calculation with all the electrons."}, "notes": ["Sites are numbered by element in the order of the structure's list, and are given only where an element's atoms differ by 0.05 e or more.", "A Bader charge is not an oxidation state: in a salt it's usually smaller, and in an alloy it also counts how the atoms share the space.", "Our own script averages the atoms' charges, and gives any maximum of the density on a bond between two like atoms of a non-metal or metalloid to those atoms."], "caution": "The crystal's structure or ground state is in some doubt; see the notes after the results.", "structure": {"cell": {"a": 3.623, "b": 3.79, "c": 25.942}, "sites": [["Li", "4e", 0, 0.25, 0.0222], ["Li", "4e", 0, 0.25, 0.228], ["Li", "4e", 0, 0.25, 0.692], ["Ca", "4e", 0, 0.25, 0.1259], ["Cu", "4e", 0, 0.25, 0.5575], ["N", "4e", 0, 0.25, 0.3095], ["N", "4e", 0, 0.25, 0.9392]], "relaxed_in": "r²SCAN", "starting_structure": "a calculated one, made by putting other elements into a structure from the Materials Project or the Crystallography Open Database and relaxing it with the learned potential PET-OMat"}, "values": {"mean_charges_e": {"Li": 0.85, "Ca": 1.41, "Cu": 0.18, "N": -2.07}, "charges_of_unlike_sites_e": {"N1": -2.36, "N2": -1.78}, "mean_basin_volumes_Å3": {"Li": 3.4, "Ca": 13.9, "Cu": 19.2, "N": 22.8}}, "ground_state": {"method": "r²SCAN", "program": "our DFT code", "energy_above_hull_meV_per_atom": 28, "magnetic_order": "none"}, "notes_on_the_results": {"notes": ["The remaining notes are on the crystal's structure and ground state.", "In r²SCAN, a gap as narrow as this crystal's is often half the real one, or less."]}, "run_times": {"this_property": ["Our DFT code, r²SCAN single point with Bader charges (14 atoms, 200 k-points): 27 s on 4 vCPUs (Intel Xeon)."]}}